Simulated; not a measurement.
{"step": "Ru(dmpd)2* + O* → Ru(dmpd)* + CH3C(CH2)CHC(CH3)CH2O*", "covered_by": "O*, 12 in the cell, or 7.5 a nm²", "abbreviations": {"dmpd": "2,4-dimethylpentadienyl, C7H11"}, "face": "Ru(0001)", "about": "Part of a network of reactions for the thermal atomic layer deposition of Ru on itself. The slab was cut from the crystal at rev-vdW-DF2's lattice (a = 2.711, c = 4.276 Å), and is 6.4 Å thick, with its lowest 50% of atoms held. In rev-vdW-DF2's tests of this slab with Cl, CO and an adatom, a finer k-mesh than the energies' moved an energy of adsorption by up to 0.01 eV (0.5%), a wider cell (where the site was the same) by 0.01 eV (0.6%), and more held layers by 0.07 eV (3.3%), where the percentages are of those energies' mean size.", "method": "Plane-wave PAW DFT in our DFT code. rev-vdW-DF2 made the structures and vibrations, from starts that learned potentials proposed, and r²SCAN+rVV10, optB88-vdW and RPBE are single points on those structures. optB88-vdW is close kin to rev-vdW-DF2, so their agreement shows little. RPBE has no dispersion, so it binds large fragments too weakly, to the slab and to each other. A star marks what is adsorbed. Energies are electronic, with no zero-point energy unless they say so. PET-MAD ran with D3 dispersion. The slab is Ru100, with its lowest 50 atoms held, in a cell of 1.59 nm² by 30 Å, with a dipole correction. Its k-mesh is 2×2 shifted for structures and 3×3 shifted for energies, which are extrapolated from a Gaussian smearing of 0.2 eV. Each energy had a search for lower electronic states. rev-vdW-DF2's also tested for a magnet, and the other methods have spin only where it found one. In a bond or a structure the slab's atoms are marked (s) and the layer's (l), and z is from the slab's highest atom under the layer alone. Atoms count as bonded within 1.22 times the sum of their covalent radii plus 0.1 Å, and hollows of different stacking aren't told apart. Wavenumbers are with the slab held still, so by the reduced mass the stretch of a bond to one of its atoms is too low, by up to about half where that atom is much the lighter. The layer is held still too, so the stretch of a heavy atom's bond to one of its light atoms can be several times too low. The layer's copies are spectators, and whatever the equation names is added to them. Every structure has that same count, which stay whole on the slab but are arranged anew, and its energy is taken against the layer alone, as its own search arranged it, which needn't be the lowest way. What is added can squeeze the spectators into the rest of a small cell, which can cost more than on a wide face at this coverage. Only a metal atom that is added, bare or in a complex, may bond to spectators, and not if one of its ligands is their like. Any other bond to one counts as another species, and so as another step. Whether such a layer would form, or last at a process's temperature, isn't tested here. Each reactant and product is at its lowest found, in a cell of its own with the whole layer. But Ru(dmpd)2* was sought by landing the free molecule, so a lower form may lie behind a barrier. A path may pass through such a form, and the values still count from the given one.", "the_layer_alone_in_rev-vdW-DF2": {"copies_by_their_bonds": {"O to 3 Ru": 12}}, "search": "The learned potential PET-MAD began 64 scans, and refined the lowest. Another search began from a low pose of Ru(dmpd)2* that DFT had relaxed. DFT tried only the lowest few paths, and a lower one may exist. Moves between sites, of the spectators too, are taken to be faster than the step.", "known_errors": ["Against 15 barriers of small molecules on Ru, Rh, Ir and NiAl, derived from measurements (three are those of functionals that match molecular beams, one of them RPBE), the mean absolute error was 0.41 eV (46% of the mean size) in rev-vdW-DF2, 0.50 (55%) in r²SCAN+rVV10, 0.35 (39%) in optB88-vdW and 0.16 (18%) in RPBE. On average rev-vdW-DF2 put the 7 from the gas 0.56 eV (77%) too low, the 5 splittings on the surface 0.29 eV (31%) too low and the 3 recombinations 0.28 eV (22%) too high. In rev-vdW-DF2, 29 differences between them of over 0.2 eV (0.87 on average) were 58% off, and 86% had the right sign. So rev-vdW-DF2 missed our pass mark (0.2 eV and 25%, with differences under 50% off and 85% right in sign). RPBE met it. Trends between faces are barely tested. No measured case had a halogen, a precursor or a large ligand, or was on Mo or a silicide.", "In all 26 whole reactions that were checked against tabulated enthalpies (of metal halides, carbonyls and RuO₄), all four methods put the way from the gaseous precursor to the film too far uphill, by a mean 1.6 to 1.9 eV a molecule (47% to 57% of the mean size). Their spread doesn't show this error, and how it's shared among the steps is unknown.", "That check is of clean faces. Among spectators only two values were checked, water's binding among O on Ru and CO's barrier to burning among O on Rh (with 0.44 of a layer, against the measured 0.5), and the mean absolute error was 0.18 eV (20% of the mean size) in rev-vdW-DF2, 0.33 (37%) in r²SCAN+rVV10, 0.18 (21%) in optB88-vdW and 0.27 (30%) in RPBE. These are too few for a pass.", "A lower arrangement may exist. A fragment that is no step's reactant has seldom had such a start.", "Of 161 random states and tops on covered faces, a search twice as long from another seed found one lower by over 0.1 eV for 29 (18%), by 1.12 eV at most, and only a higher one for 25. It found one for 1 of the 2 that had none.", "In 14 random cases with no spin in the narrower cells, VASP's r²SCAN+rVV10 gave the saddles' heights over their two ends within 0.008 eV of this program's on average (1.0% of their mean size), and 0.04 eV at worst."], "outcome": "On the lowest proposed path DFT couldn't converge this step's saddle, so the barrier is only an estimate, which may be too high or too low. The top is no stationary point: DFT relaxed it with its reacting coordinates held where PET-MAD's path was highest, and with springs on any other bond within the adsorbate that was about to part. Its distances from the slab were held too, as a first relaxation slid away from that point or was otherwise unsound. ", "in_rev-vdW-DF2": {"apart": {"Ru(dmpd)2*": "C to 1 Ru", "O*": "O to 3 Ru"}, "at_the_top": {"bonds_to_the_slab_Å": {"O38–Ru(s)": [2.0, 2.01, 2.07]}, "own_bonds_Å": {"Ru1–C2": 2.49, "Ru1–C5": 2.3, "C2–C5": 1.38, "C5–C6": 1.53, "Ru1–C10": 2.53, "C5–C10": 1.48, "C10–C12": 1.38, "Ru1–C13": 2.12, "C12–C13": 1.43, "C12–C16": 1.49, "Ru1–C20": 2.18, "Ru1–C23": 2.17, "C20–C23": 1.42, "C23–C24": 1.5, "Ru1–C28": 2.33, "C23–C28": 1.45, "Ru1–C30": 2.36, "C28–C30": 1.4, "Ru1–C31": 2.1, "C30–C31": 1.46, "C30–C34": 1.5}, "bader_charge_e": -0.13, "bader_charges_e": {"Ru1": 0.72, "C2": -0.07, "C5": -0.05, "C6": 0.03, "C10": -0.08, "C12": -0.01, "C13": -0.17, "C16": 0.03, "C20": -0.11, "C23": -0.06, "C24": 0.03, "C28": -0.09, "C30": -0.04, "C31": -0.13, "C34": 0.03, "O38": -0.85}, "work_function_eV": {"the_layer_alone": 6.06, "with_it": 4.44}, "moment_of_the_cell_μB": 0.69, "to_the_nearest_spectators_Å": ["H4–O(l) 2.17", "H27–O(l) 2.29", "H19–O(l) 2.31"]}}, "notes": ["Some of the clean face's values are from a cell of another width.", "The clean face's top is no saddle."], "run_times": ["a search for a fragment's layers with the learned potential PET-MAD (137 atoms): 3,325 s on 16 vCPUs (AMD EPYC).", "anneals by molecular dynamics, and relaxations with a learned potential, and not DFT (112 atoms): 113 s on one shared H100.", "relaxations with a learned potential, and not DFT (112 atoms): 1 s on one shared H100.", "rev-vdW-DF2 relaxation of a slab in our DFT code, 4 runs (112 atoms): 83 to 99 s each on 16 vCPUs (AMD EPYC).", "rev-vdW-DF2 single point on a slab in our DFT code, with a search for lower electronic states, 3 runs (112 atoms): 63 to 832 s each on 16 vCPUs (AMD EPYC).", "a search for a fragment's poses with the learned potential PET-MAD (137 atoms): 585 s on 16 vCPUs (AMD EPYC).", "a search for a step's saddles with the learned potential PET-MAD, 3 runs (138 to 150 atoms): 6,153 to 7,781 s each on 16 vCPUs (AMD EPYC).", "a search for a fragment's poses among spectators with the learned potential PET-MAD (149 atoms): 467 s on 16 vCPUs (AMD EPYC).", "rev-vdW-DF2 search for a saddle and its ends in our DFT code, with the learned potential PET-MAD choosing the steps (150 atoms): 25,918 s on 16 vCPUs (Intel Xeon).", "r²SCAN+rVV10 single point on a slab in our DFT code, with a search for lower electronic states (112 atoms): 356 s on 16 vCPUs (AMD EPYC).", "optB88-vdW single point on a slab in our DFT code, with a search for lower electronic states (112 atoms): 100 s on 16 vCPUs (AMD EPYC).", "RPBE single point on a slab in our DFT code, with a search for lower electronic states (112 atoms): 85 s on 16 vCPUs (AMD EPYC).", "rev-vdW-DF2 relaxation of a held top in our DFT code, with the learned potential PET-MAD choosing the steps, 2 runs (150 atoms): 965 to 3,199 s each on 16 vCPUs (Intel Xeon).", "a run of our DFT code that needed more memory (150 atoms): 29,100 s on 16 vCPUs (AMD EPYC).", "rev-vdW-DF2 search for a saddle and its ends in our DFT code, with the learned potential PET-MAD choosing the steps (150 atoms): 34,754 s on 32 vCPUs (Intel Xeon).", "rev-vdW-DF2 single point on a slab in our DFT code, with a search for lower electronic states (150 atoms): 574 s on 32 vCPUs (AMD EPYC).", "r²SCAN+rVV10 single point on a slab in our DFT code, with a search for lower electronic states (150 atoms): 2,113 s on 32 vCPUs (Intel Xeon).", "optB88-vdW single point on a slab in our DFT code, with a search for lower electronic states (150 atoms): 522 s on 32 vCPUs (AMD EPYC).", "RPBE single point on a slab in our DFT code, with a search for lower electronic states (150 atoms): 438 s on 32 vCPUs (AMD EPYC).", "rev-vdW-DF2 force constants of an adsorbate by finite differences in our DFT code, 7 runs (150 atoms): 2,466 to 10,131 s each on 16 vCPUs (AMD EPYC, Intel Xeon)."]}